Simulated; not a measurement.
{"formula": "HfNi2Pt", "space_group": "Cmcm", "property": "relaxed structure and formation energy", "method": {"name": "r²SCAN", "program": "dft", "known_error": "On alloys and other crystals with few anions or none in our tests, it missed measured formation enthalpies by 0.05 eV per atom and volumes by 1.5% on average. Its competing phases and elements may have used any of our builds. Put on one zero, their energies agreed within 0.13 meV per atom in nine of ten, but about one magnetic run in fifty ended in another state."}, "notes": ["A learned potential took the relaxation's first steps, and DFT finished it. No distortion of lower symmetry was looked for, except any that an order of spins or orbitals brings, so the crystal may be unstable against one.", "The values with spin–orbit coupling rest on a further run, with no atom moved. All the others leave it out.", "The hull is built from a list of measured and predicted phases of these elements, in the same method. Most of those were relaxed by a learned potential and then loosely by DFT, which in a few left the potential's cell as it was.", "In our tests the cohesive energies of 22 transition metals missed by 0.4 eV per atom on average, and a compound carries its elements' errors in proportion.", "The states at the Fermi level are averaged over about 0.1 eV.", "The formation energy is relative to hcp Hf, ferromagnetic fcc Ni and fcc Pt."], "structure": {"cell": {"a": 5.459, "b": 9.233, "c": 4.389}, "sites": [["Hf", "4c", 0, 0.1608, 0.25], ["Ni", "8g", 0.2406, 0.4208, 0.25], ["Pt", "4c", 0, 0.66, 0.25]], "relaxed_in": "r²SCAN", "before_relaxation": {"source": "a guess, made by putting other elements into another crystal's structure, and relaxing or resizing it with learned potentials", "space_group": "Cmcm", "cell": {"a": 5.465, "b": 9.221, "c": 4.376}, "sites": [["Hf", "4c", 0, 0.1604, 0.25], ["Ni", "8g", 0.2421, 0.4201, 0.25], ["Pt", "4c", 0, 0.6595, 0.25]]}}, "values": {"formation_energy_eV_per_atom": -0.748, "energy_above_hull_meV_per_atom": 0, "cohesive_energy_eV_per_atom": 6.09, "band_gap_eV": 0.0, "states_at_fermi_level_per_eV_per_atom": 0.23, "unenhanced_sommerfeld_coefficient_mJ_per_K2_per_mol_of_atoms": 0.54, "density_g_per_cm3": 14.74, "volume_Å3_per_atom": 13.83, "magnetic_order": "none", "formation_energy_with_spin_orbit_eV_per_atom": -0.747, "band_gap_with_spin_orbit_eV": 0.0, "states_at_fermi_level_with_spin_orbit_per_eV_per_atom": 0.22, "dimensions_of_bonding": 3, "is_polar": false, "nearest_neighbours_Å": {"Ni–Pt": 2.57, "Hf–Ni": 2.63}, "neighbours": {"Hf": "8 Ni (2 at 2.63, 4 at 2.72 and 2 at 2.74 Å) and 4 Pt (2 at 2.73 and 2 at 2.75 Å) [anticuboctahedron]", "Ni": "4 Pt (1 at 2.57, 2 at 2.66 and 1 at 2.79 Å), 4 Ni (1 at 2.63, 2 at 2.64 and 1 at 2.83 Å) and 4 Hf (1 at 2.63, 2 at 2.72 and 1 at 2.74 Å) [anticuboctahedron]", "Pt": "8 Ni (2 at 2.57, 4 at 2.66 and 2 at 2.79 Å) and 4 Hf (2 at 2.73 and 2 at 2.75 Å) [anticuboctahedron]"}, "shortest_distances_of_other_pairs_Å": {"Pt–Pt": 3.68, "Hf–Hf": 3.69}, "lowest_mixture_of_other_formulas": [{"formula": "HfNiPt2", "space_group": "P4/mmm", "share_of_atoms": 0.5, "formation_energy_eV_per_atom": -0.962, "structure_is_from": "OQMD"}, {"formula": "HfNi3", "space_group": "P6_3/mmc", "share_of_atoms": 0.5, "formation_energy_eV_per_atom": -0.501}], "energy_above_that_mixture_meV_per_atom": -17}, "notes_on_the_results": {"notes": ["Another structure of this formula, one from Alexandria in space group P4/mmm, lies 7 meV per atom above the crystal.", "The relaxed crystal is itself among the listed phases, one built by analogy with a form of HfTiNi₂.", "No lower state came from starting with parallel spins.", "Its electrons could fill whole bands, but these overlap the next by at least 0.86 eV."]}, "run_times": {"relaxation_and_ground_state": ["The learned potential PET-OMat, first guess at the structure, which DFT may not use (8 atoms): 9 s on 4 vCPUs (AMD EPYC).", "r²SCAN single point, 5 runs (8 atoms): from 8 s (96 k-points, spin-polarised) to 25 s (768 k-points) on 4 vCPUs, summing to 85 s.", "r²SCAN relaxation (8 atoms, 320 k-points, 6 steps): 7 s on 16 vCPUs (AMD EPYC).", "r²SCAN single point with band energies (8 atoms, 420 k-points, bands at 317 k-points): 9 s on 16 vCPUs (AMD EPYC).", "r²SCAN single point with density of states (8 atoms, 216 k-points, 1,728-point k-mesh for the density of states): 10 s on 16 vCPUs (Intel Xeon).", "r²SCAN+SOC single point with density of states (8 atoms, 216 k-points, 1,728-point k-mesh for the density of states): 27 s on 16 vCPUs (AMD EPYC).", "Together these used 20 vCPU-minutes."]}}